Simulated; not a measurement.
{"formula": "NaYP2S6", "space_group": "P-1", "property": "electric field gradients and quadrupole couplings", "method": {"name": "r²SCAN", "program": "dft", "known_error": "In our tests on 74 crystals, 83 quadrupole couplings of various elements lay typically 10% from the measured ones, and within 25% four times in five, though small ones can be far off."}, "notes": ["The gradients are for atoms at rest. Vzz is the tensor's principal value of largest size. A coupling is the size of eQVzz/h, for the isotope's tabulated quadrupole moment Q (Stone, IAEA, INDC(NDS)-0833, 2021). A site's number counts its element's sites in the structure's order.", "The remaining notes are on the crystal's structure and ground state.", "The gap in r²SCAN is typically 20 to 30% too narrow, by our tests."], "caution": "Some of these results are doubtful; see the notes after them.", "values": {"sites": {"Na": {"Vzz_1e21_V_per_m2": 0.71, "asymmetry": 0.79, "Vzz_axis": "towards a neighbouring S", "isotope": "23Na", "quadrupole_coupling_size_MHz": 1.78, "highest_NQR_line_MHz": 0.979}, "Y": {"Vzz_1e21_V_per_m2": -4.13, "asymmetry": 0.85}, "P1": {"Vzz_1e21_V_per_m2": 0.75, "asymmetry": 0.91}, "P2": {"Vzz_1e21_V_per_m2": 1.17, "asymmetry": 0.34}, "S1": {"Vzz_1e21_V_per_m2": 17.6, "asymmetry": 0.31, "isotope": "33S", "quadrupole_coupling_size_MHz": 29.5, "highest_NQR_line_MHz": 15.0}, "S2": {"Vzz_1e21_V_per_m2": 17.6, "asymmetry": 0.26, "isotope": "33S", "quadrupole_coupling_size_MHz": 29.6, "highest_NQR_line_MHz": 14.9}, "S3": {"Vzz_1e21_V_per_m2": 17.7, "asymmetry": 0.23, "isotope": "33S", "quadrupole_coupling_size_MHz": 29.8, "highest_NQR_line_MHz": 15.0}, "S4": {"Vzz_1e21_V_per_m2": 16.9, "asymmetry": 0.12, "isotope": "33S", "quadrupole_coupling_size_MHz": 28.4, "highest_NQR_line_MHz": 14.2}, "S5": {"Vzz_1e21_V_per_m2": 17.1, "asymmetry": 0.24, "isotope": "33S", "quadrupole_coupling_size_MHz": 28.7, "highest_NQR_line_MHz": 14.5}, "S6": {"Vzz_1e21_V_per_m2": 18.4, "asymmetry": 0.24, "isotope": "33S", "quadrupole_coupling_size_MHz": 30.8, "highest_NQR_line_MHz": 15.6}}}, "structure": {"cell": {"a": 6.937, "b": 7.16, "c": 9.172, "alpha": 87.09, "beta": 87.99, "gamma": 87.8}, "sites": [["Na", "2i", 0.0307, 0.1019, 0.2228], ["Y", "2i", 0.4781, 0.619, 0.248], ["P", "2i", 0.148, 0.5391, 0.5282], ["P", "2i", 0.4343, 0.8925, 0.9355], ["S", "2i", 0.1479, 0.5343, 0.7488], ["S", "2i", 0.1963, 0.7891, 0.4275], ["S", "2i", 0.2065, 0.8003, 0.0595], ["S", "2i", 0.3325, 0.3367, 0.4508], ["S", "2i", 0.3573, 0.317, 0.0617], ["S", "2i", 0.372, 0.0188, 0.7414]], "relaxed_in": "r²SCAN", "starting_structure": "a calculated one from the Open Quantum Materials Database"}, "ground_state": {"method": "r²SCAN", "program": "dft", "energy_above_hull_meV_per_atom": 0, "magnetic_order": "none"}, "notes_on_the_results": {"notes": ["Where the asymmetry is near 1, Vzz's sign and axis say little."]}, "run_times": {"this_property": ["r²SCAN single point with electric field gradients (20 atoms, 96 k-points): 13 s on 16 vCPUs (AMD EPYC)."]}}